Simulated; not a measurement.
{"formula": "Sc2SnSe4", "space_group": "Cmcm", "property": "effective masses", "method": {"name": "r²SCAN without spin–orbit coupling or phonons, as the bare bands' conductivity masses, averaged over each edge's carriers at 300 K", "program": "The DFT code and BoltzTraP2 26.3.1", "known_error": "In our tests against HSE06 with spin–orbit coupling, r²SCAN's mean masses were 8% off for the electrons of 12 semiconductors and 13% off for the holes of nine, which were mostly too light."}, "notes": ["A carrier's mass is the harmonic mean over directions.", "The distance to the next band is the least at one k-point, among the states within 0.1 eV of the edge.", "Spin–orbit coupling on its heavy atoms can change the masses markedly.", "Coordinates of k are in the reciprocal axes of the conventional cell."], "caution": "The crystal's structure or ground state is in some doubt; see the notes after the results.", "structure": {"cell": {"a": 3.917, "b": 12.971, "c": 13.495}, "sites": [["Sc", "8f", 0, 0.3608, 0.0617], ["Sn", "4c", 0, 0.0912, 0.25], ["Se", "4a", 0, 0, 0], ["Se", "4c", 0, 0.4387, 0.25], ["Se", "8f", 0, 0.2678, 0.6141]], "relaxed_in": "r²SCAN", "starting_structure": "a calculated one from the Alexandria database"}, "values": {"electron_mass_mₑ": 0.65, "electron_masses_by_direction_mₑ": {"along a": 0.39, "along b": 0.64, "along c": 2.1}, "electron_density_of_states_mass_mₑ": 0.75, "effective_density_of_conduction_states_at_300_K_per_cm3": 1.6e+19, "conduction_bottom_at": "zone-boundary point k = (0, 1, 0)", "distance_to_the_next_conduction_band_eV": 0.0, "hole_mass_mₑ": 0.53, "hole_masses_by_direction_mₑ": {"along a": 0.36, "along b": 0.43, "along c": 1.8}, "hole_density_of_states_mass_mₑ": 0.62, "effective_density_of_valence_states_at_300_K_per_cm3": 1.2e+19, "valence_top_at": "Γ", "distance_to_the_next_valence_band_eV": 0.09}, "ground_state": {"method": "r²SCAN", "program": "dft", "energy_above_hull_meV_per_atom": 44, "magnetic_order": "none"}, "notes_on_the_results": {"notes": ["The remaining notes are on the crystal's structure and ground state.", "Another structure of this formula, one built by analogy in space group Pnma, lies 6 meV per atom below the crystal.", "At its size, the gap in r²SCAN is typically 20 to 40% too narrow, by our tests, and can be under half the real one."]}, "run_times": {"this_property": ["r²SCAN single point with band energies, 6 runs (14 atoms, 80 k-points): from 10 s (bands at 47 k-points) to 24 s (bands at 320 k-points) on 16 vCPUs (AMD EPYC), summing to 1.9 min.", "BoltzTraP2, band interpolation and Boltzmann transport (14 atoms, 4 bands, 536 irreducible k-points): 25 s on 4 vCPUs (AMD EPYC).", "Together these used 32 vCPU-minutes."]}}